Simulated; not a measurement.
{"material": "amorphous Al₀.₅Sm₀.₅O₁.₀₉N₀.₂₇ on Si", "family": "amorphous insulators on silicon, germanium and other cubic channels", "design": {"channel": "Si", "host": "Sm", "guest": "Al", "share": 0.5, "nitrogen": 0.2}, "what": "one cell of amorphous Al₀.₅Sm₀.₅O₁.₀₉N₀.₂₇", "formula": "Al23Sm23N12O51", "method": "Quenched from the melt with the learned potential PET-MAD, which also gave the vibrations, and relaxed with its cell in r²SCAN (our DFT code). The gap with vibrations is from one snapshot, so its difference from the gap at rest is noisy. A gap is at Γ. It passes over one filled level for every 20 anions, and up to as many empty ones that are spread over fewer than ten atoms. The optical permittivity is from r²SCAN in VASP.", "check_against_measurements": {"summary": "This method failed its check, against internal photoemission from one group on 12 channels and photoemission from seven groups on silicon. Between channels, a change in the insulator's conduction edge over the channel's valence edge was 0.68 eV off (root mean square), where 0.5 was allowed and predicting no change gives 0.70. A change of insulator was 0.69 eV off for electrons, against 0.64, and 0.87 for holes, against 0.92. Without silica, both were about twice as far off as predicting no change. Against internal photoemission, the conduction edges of insulators other than silica lay 0.5 eV too low on silicon, on average, and 0.5 eV too high on germanium. Barriers for holes were 0.7 eV too high on average, and Al₂O₃'s and HfO₂'s on silicon 0.9 to 2.3 eV too high. Nine of the alloy channels weren't compared, SiGe among them. The channel's gap, which the barrier for electrons subtracts, is unchecked, as are the density, the permittivity and the bonds.", "properties": {}}, "known_limit": "Where our DFT code holds a lanthanide's 4f shell in the core, it uses pslibrary's PAW files with an added f projector. That projector was set by agreement with VASP, so a repeat in VASP isn't wholly independent.", "caveats": ["The learned potential treated Sm as Y. DFT has Sm with its 4f shell in the core, so the edges leave out any 4f levels.", "By our own rule, a cell is partly crystallised if its cations' strongest Bragg peak is over half a perfect crystal's. Glassy ones have 0.15 to 0.4 of it, and some lie between.", "The hybrid's gaps of these glasses can miss those of real films by about 2 eV either way. Silica's is 9.9 eV against a measured 8.9 (Afanas'ev and Stesmans, 2000)."], "quench_ps": 13.8, "partly_crystallised": false, "density_g_cm3": 5.597, "optical_permittivity_zz": 3.878, "gap_ev": {"r2scan": 2.898, "hse06": 3.747, "dielectric_dependent_pbe0": 4.546, "dielectric_dependent_pbe0_with_vibrations": 4.288}, "cations": {"Al": {"anions_around": 4.174, "median_bond_angstrom": 1.81}, "Sm": {"anions_around": 6.609, "median_bond_angstrom": 2.408}}, "largest_force_left_ev_angstrom": 0.037, "structure_from_learned_potential": {"lattice_angstrom": [[11.393, 0.0, 0.0], [0.0, 11.393, 0.0], [0.0, 0.0, 11.393]], "sites_fractional": [["Al", 0.4189, 0.4832, 0.571], ["Sm", 0.346, 0.0859, 0.3002], ["Al", 0.092, 0.078, 0.1276], ["O", 0.5453, 0.7792, 0.682], ["O", 0.7705, 0.1508, 0.3591], ["O", 0.3284, 0.285, 0.2756], ["Sm", 0.1703, 0.3112, 0.3901], ["O", 0.2394, 0.1188, 0.1206], ["O", 0.5468, 0.028, 0.6553], ["Al", 0.0204, 0.7212, 0.4316], ["O", 0.1075, 0.6161, 0.0322], ["O", 0.684, 0.2143, 0.5764], ["Sm", 0.0968, 0.5843, 0.6517], ["O", 0.3306, 0.5135, 0.0099], ["Al", 0.4195, 0.8189, 0.2148], ["Al", 0.0316, 0.1245, 0.8685], ["O", 0.9188, 0.2227, 0.5336], ["O", 0.317, 0.2691, 0.8937], ["Al", 0.59, 0.4793, 0.8067], ["Al", 0.7789, 0.2594, 0.4676], ["Sm", 0.2926, 0.3043, 0.0838], ["O", 0.7155, 0.5538, 0.7555], ["O", 0.298, 0.7583, 0.9206], ["O", 0.5754, 0.1706, 0.8257], ["O", 0.903, 0.4565, 0.9419], ["O", 0.3211, 0.1443, 0.6723], ["O", 0.0038, 0.1186, 0.2464], ["Al", 0.3075, 0.1329, 0.8248], ["O", 0.9389, 0.4441, 0.674], ["Sm", 0.9865, 0.0546, 0.4331], ["O", 0.8366, 0.8453, 0.1168], ["O", 0.9121, 0.6348, 0.1635], ["N", 0.6163, 0.4068, 0.9672], ["O", 0.1745, 0.0632, 0.8671], ["Sm", 0.9402, 0.8582, 0.7387], ["Sm", 0.3265, 0.4427, 0.8223], ["Sm", 0.0967, 0.5239, 0.2092], ["O", 0.3731, 0.8611, 0.358], ["O", 0.108, 0.6965, 0.3012], ["O", 0.7077, 0.6371, 0.3785], ["O", 0.3095, 0.7196, 0.1562], ["Sm", 0.4952, 0.8988, 0.5337], ["O", 0.501, 0.6056, 0.8572], ["Al", 0.651, 0.0534, 0.3553], ["Sm", 0.5161, 0.5951, 0.0628], ["N", 0.5253, 0.4628, 0.2314], ["O", 0.5082, 0.2304, 0.1161], ["O", 0.6789, 0.9099, 0.4338], ["N", 0.4493, 0.5757, 0.4419], ["Sm", 0.5538, 0.0565, 0.058], ["Al", 0.8093, 0.866, 0.5103], ["O", 0.1051, 0.9279, 0.096], ["Sm", 0.2706, 0.9344, 0.9958], ["Al", 0.1786, 0.8613, 0.615], ["Al", 0.8412, 0.7087, 0.0353], ["N", 0.6485, 0.9375, 0.903], ["O", 0.2509, 0.4911, 0.3204], ["Al", 0.0673, 0.4779, 0.9612], ["Sm", 0.9303, 0.274, 0.142], ["O", 0.9927, 0.384, 0.2979], ["Al", 0.6627, 0.2606, 0.9113], ["N", 0.9251, 0.8503, 0.3901], ["O", 0.7542, 0.3118, 0.7989], ["Sm", 0.6751, 0.7379, 0.8211], ["Sm", 0.8161, 0.99, 0.9892], ["N", 0.9638, 0.5868, 0.4876], ["N", 0.978, 0.2418, 0.7789], ["O", 0.2982, 0.5621, 0.6509], ["Sm", 0.7896, 0.5609, 0.5775], ["Al", 0.7575, 0.4834, 0.0101], ["O", 0.8056, 0.7618, 0.6286], ["O", 0.1541, 0.7504, 0.5091], ["Al", 0.2019, 0.1288, 0.5766], ["O", 0.9184, 0.02, 0.8313], ["O", 0.3283, 0.8642, 0.6291], ["O", 0.8626, 0.9862, 0.5909], ["Al", 0.0057, 0.3026, 0.6357], ["Al", 0.3996, 0.4213, 0.3378], ["Sm", 0.7095, 0.8075, 0.2612], ["Al", 0.2567, 0.6523, 0.0248], ["Al", 0.8911, 0.3757, 0.808], ["Al", 0.5613, 0.5968, 0.3295], ["O", 0.1334, 0.4896, 0.8222], ["O", 0.408, 0.9505, 0.1353], ["N", 0.7065, 0.6336, 0.0145], ["Sm", 0.7996, 0.1356, 0.703], ["Al", 0.5988, 0.3549, 0.1345], ["O", 0.9928, 0.1307, 0.0194], ["N", 0.4888, 0.4111, 0.7003], ["Sm", 0.0052, 0.8143, 0.2027], ["N", 0.1921, 0.1165, 0.4166], ["N", 0.5426, 0.721, 0.2211], ["O", 0.1096, 0.0001, 0.6075], ["O", 0.7345, 0.1682, 0.0159], ["Al", 0.5478, 0.0178, 0.8069], ["Sm", 0.2893, 0.6824, 0.3827], ["O", 0.4068, 0.0246, 0.8845], ["O", 0.5088, 0.0839, 0.4112], ["O", 0.1465, 0.2857, 0.5826], ["Sm", 0.3808, 0.7225, 0.7478], ["O", 0.7613, 0.4088, 0.4512], ["O", 0.7644, 0.3965, 0.1492], ["Sm", 0.4997, 0.2229, 0.6107], ["Sm", 0.8374, 0.5076, 0.3119], ["O", 0.8699, 0.7754, 0.8956], ["O", 0.6494, 0.99, 0.2125], ["O", 0.1067, 0.7705, 0.723], ["O", 0.3862, 0.353, 0.4846], ["N", 0.1001, 0.3714, 0.0771]]}, "structure_after_r2scan": {"lattice_angstrom": [[11.328, 0.119, -0.311], [0.119, 11.526, -0.144], [-0.311, -0.144, 11.516]], "sites_fractional": [["Al", 0.4303, 0.4883, 0.567], ["Sm", 0.3345, 0.0825, 0.2992], ["Al", 0.0938, 0.0571, 0.1199], ["O", 0.5199, 0.8389, 0.7244], ["O", 0.7736, 0.1314, 0.3792], ["O", 0.326, 0.2844, 0.265], ["Sm", 0.1696, 0.3264, 0.4045], ["O", 0.2349, 0.1112, 0.1184], ["O", 0.5794, 0.0366, 0.6552], ["Al", 0.9952, 0.7211, 0.4519], ["O", 0.1009, 0.623, 0.0113], ["O", 0.7013, 0.2298, 0.5891], ["Sm", 0.0878, 0.5565, 0.6334], ["O", 0.3274, 0.5108, 0.0104], ["Al", 0.3946, 0.8154, 0.206], ["Al", 0.0274, 0.1352, 0.865], ["O", 0.938, 0.2337, 0.5169], ["O", 0.3364, 0.2665, 0.8811], ["Al", 0.6035, 0.4609, 0.8036], ["Al", 0.7859, 0.255, 0.4732], ["Sm", 0.2872, 0.2975, 0.069], ["O", 0.7368, 0.5305, 0.7647], ["O", 0.3378, 0.7346, 0.9428], ["O", 0.5739, 0.1493, 0.8445], ["O", 0.8934, 0.4561, 0.9417], ["O", 0.3341, 0.1298, 0.662], ["O", 0.0181, 0.0325, 0.2445], ["Al", 0.3181, 0.1312, 0.8135], ["O", 0.9239, 0.4373, 0.6676], ["Sm", 0.9735, 0.0498, 0.4371], ["O", 0.8512, 0.8409, 0.1264], ["O", 0.9335, 0.6352, 0.1687], ["N", 0.6036, 0.4228, 0.9712], ["O", 0.1756, 0.0916, 0.8523], ["Sm", 0.9559, 0.8506, 0.7462], ["Sm", 0.3321, 0.4411, 0.8147], ["Sm", 0.1156, 0.5393, 0.2012], ["O", 0.3595, 0.8777, 0.3441], ["O", 0.1127, 0.7053, 0.3559], ["O", 0.7102, 0.6318, 0.3668], ["O", 0.2676, 0.718, 0.1668], ["Sm", 0.491, 0.9116, 0.5312], ["O", 0.5169, 0.6061, 0.834], ["Al", 0.6489, 0.0449, 0.3593], ["Sm", 0.5105, 0.6087, 0.0471], ["N", 0.5221, 0.461, 0.2383], ["O", 0.5418, 0.2368, 0.0832], ["O", 0.6663, 0.9051, 0.4369], ["N", 0.488, 0.5987, 0.4741], ["Sm", 0.5485, 0.0408, 0.0465], ["Al", 0.7988, 0.8663, 0.5206], ["O", 0.091, 0.9158, 0.059], ["Sm", 0.2534, 0.9212, 0.9573], ["Al", 0.1776, 0.8714, 0.6265], ["Al", 0.8606, 0.7087, 0.0429], ["N", 0.6635, 0.9347, 0.908], ["O", 0.2682, 0.5002, 0.3312], ["Al", 0.0609, 0.4864, 0.9442], ["Sm", 0.9341, 0.2998, 0.0953], ["O", 0.0147, 0.3816, 0.2745], ["Al", 0.6394, 0.258, 0.9361], ["N", 0.9024, 0.8432, 0.3985], ["O", 0.7141, 0.3206, 0.8132], ["Sm", 0.6833, 0.738, 0.8255], ["Sm", 0.8389, 0.9911, 0.0046], ["N", 0.949, 0.5754, 0.4803], ["N", 0.9467, 0.2494, 0.7874], ["O", 0.2945, 0.5581, 0.6265], ["Sm", 0.7651, 0.5559, 0.564], ["Al", 0.7502, 0.4939, 0.0093], ["O", 0.7893, 0.7593, 0.6334], ["O", 0.0688, 0.7614, 0.5914], ["Al", 0.2004, 0.1374, 0.5784], ["O", 0.9303, 0.0162, 0.8374], ["O", 0.3104, 0.8218, 0.5722], ["O", 0.858, 0.9811, 0.6064], ["Al", 0.9959, 0.2955, 0.6491], ["Al", 0.401, 0.4088, 0.3243], ["Sm", 0.7108, 0.7992, 0.2559], ["Al", 0.2517, 0.6486, 0.0248], ["Al", 0.8486, 0.3926, 0.795], ["Al", 0.5594, 0.5966, 0.3319], ["O", 0.1303, 0.4941, 0.8129], ["O", 0.3986, 0.9315, 0.1119], ["N", 0.7144, 0.6471, 0.0254], ["Sm", 0.7658, 0.1229, 0.7389], ["Al", 0.5999, 0.371, 0.1334], ["O", 0.0055, 0.1354, 0.0199], ["N", 0.4917, 0.409, 0.6941], ["Sm", 0.0294, 0.8292, 0.2225], ["N", 0.1934, 0.1348, 0.4207], ["N", 0.5194, 0.7168, 0.228], ["O", 0.1164, 0.0092, 0.5995], ["O", 0.762, 0.178, 0.0049], ["Al", 0.5478, 0.9891, 0.7973], ["Sm", 0.3099, 0.6923, 0.408], ["O", 0.4047, 0.0101, 0.8669], ["O", 0.5108, 0.0895, 0.4155], ["O", 0.147, 0.2912, 0.6113], ["Sm", 0.3717, 0.725, 0.7472], ["O", 0.7566, 0.3966, 0.4337], ["O", 0.7614, 0.4066, 0.1412], ["Sm", 0.5065, 0.2254, 0.5983], ["Sm", 0.8508, 0.5009, 0.3106], ["O", 0.8836, 0.7647, 0.9009], ["O", 0.6435, 0.988, 0.2159], ["O", 0.1851, 0.8385, 0.7754], ["O", 0.3993, 0.3627, 0.473], ["N", 0.1072, 0.3851, 0.0556]]}, "run_times": ["r²SCAN and HSE06 on the channel's crystal in our DFT code (8 atoms): 26 s on 16 vCPUs (Intel Xeon).", "melt, quench and vibrations of the glass with PET-MAD, 6 runs (109 atoms): 2,143 to 3,160 s each on 4 vCPUs (AMD EPYC).", "r²SCAN relaxation of the glass in our DFT code, 6 runs (109 atoms): 194 to 460 s each on 16 vCPUs (AMD EPYC, Intel Xeon).", "levels of the glass in our DFT code, once with HSE06 and twice with dielectric-dependent PBE0, 6 runs (109 atoms): 229 to 489 s each on 16 vCPUs (AMD EPYC, Intel Xeon).", "melt and quench of the insulator on the channel with PET-MAD, 10 runs (225 atoms): 534 to 1,779 s each on 16 vCPUs (AMD EPYC, Intel Xeon).", "r²SCAN relaxation of the stack in our DFT code, 10 runs (225 atoms): 132 to 338 s each on 16 vCPUs (AMD EPYC, Intel Xeon)."]}